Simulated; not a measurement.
{"formula": "Ba3CuRu2O9", "space_group": "C2/m", "property": "magnetic ordering temperature, exchange couplings and magnons", "method": {"name": "r²SCAN linear response, with a classical Monte Carlo", "program": "The DFT code and UppASD 6.0.2"}, "notes": ["These values belong to the calculated collinear order, which may well not be the real one, and another order would have others.", "The spins are turned slightly, with all the electrons free to relax, and the energy is mapped on E = −Σ J e·e over pairs of unit vectors, so a positive J favours parallel spins.", "The response leaves out the U with which the crystal was relaxed.", "The model leaves out anisotropy, which can hold a collinear order against a small gain.", "The Curie–Weiss temperature is much rougher than an ordering temperature, and can have the wrong sign where couplings compete.", "A coupling's neighbours are the number of such pairs that an atom of its first site has, on average.", "An element's sites are numbered as they come in the structure.", "The remaining notes are on the crystal's structure and ground state.", "r²SCAN+U can choose the wrong magnetic order, or give one to a crystal that really has none.", "Where Cu is beyond divalent, the gap and the moments can be false: r²SCAN with a U gave both to LaCuO₃, whose films are paramagnetic metals (Wang et al., arXiv:2504.07369, 2025).", "With a U, an order of the d orbitals can distort a crystal far more than it really does."], "caution": "The crystal's structure or ground state is in some doubt; see the notes after the results.", "structure": {"cell": {"a": 10.049, "b": 5.594, "c": 7, "beta": 93.11}, "sites": [["Ba", "2a", 0, 0, 0], ["Ba", "4i", 0.3322, 0, 0.6627], ["Cu", "2c", 0, 0, 0.5], ["Ru", "4i", 0.3373, 0, 0.1684], ["O", "2b", 0, 0.5, 0], ["O", "4e", 0.25, 0.25, 0], ["O", "4i", 0.1873, 0, 0.3175], ["O", "8j", 0.079, 0.2535, 0.6738]], "relaxed_in": "r²SCAN+U (U = 3 eV on Cu)", "starting_structure": "a calculated one from the Alexandria database"}, "values": {"neel_temperature_K": null, "mean_field_temperature_K": 391, "curie_weiss_temperature_K": -394, "model_keeps_the_order": false, "magnon_bandwidth_meV": null, "mean_spins_with_what_they_induce_μB": {"Cu": 0.95, "Ru": 2.76}, "chief_couplings": [{"pair": "Cu–Ru", "distance_Å": 3.93, "neighbours": 4, "spins": "parallel", "J_meV": 13.1}, {"pair": "Ru–Ru", "distance_Å": 4.0, "neighbours": 2, "spins": "opposed", "J_meV": -36.8}, {"pair": "Ru–Ru", "distance_Å": 4.13, "neighbours": 1, "spins": "opposed", "J_meV": -28.3}, {"pair": "Ru–Ru", "distance_Å": 5.53, "neighbours": 1, "spins": "parallel", "J_meV": -6.5}, {"pair": "Ru–Ru", "distance_Å": 5.59, "neighbours": 2, "spins": "parallel", "J_meV": -3.5}, {"pair": "Ru–Ru", "distance_Å": 5.75, "neighbours": 4, "spins": "parallel", "J_meV": -1.6}, {"pair": "Cu–Cu", "distance_Å": 5.59, "neighbours": 2, "spins": "parallel", "J_meV": -3.8}]}, "ground_state": {"method": "r²SCAN+U", "program": "dft", "energy_above_hull_meV_per_atom": 14, "magnetic_order": "antiferromagnetic"}, "notes_on_the_results": {"notes": ["In this calculation it is an insulator, with a gap of 0.31 eV. That is judged on a k-mesh, between whose points so narrow a gap may close. The moments on O3 (0.23 μB) and O4 (0.24 μB) count as induced, and not as spins. Induced moments are by Hirshfeld's partitioning.", "All of one atom's couplings add up to: Cu +42.1, Ru +99.3 meV. In such a sum each counts as positive where it favours this order. The model fades them out between 7 and 14 Å, and each sum is of the faded ones, though the chief couplings are given whole. In the model, parallel spins lie 65 meV per spin above this order, with the structure held.", "Cooling periodic samples in UppASD finds nothing that counts as another order, but minimising the model's energy in our own scripts finds a coplanar state, such as a spiral, 0.05 meV per spin below this order. That gain is 0.1% of that state's energy. In that state the Cu–Ru pairs at 3.93 Å that are parallel in this order have a mean cosine of +0.94, and the Ru–Ru pairs at 5.77 Å that are parallel in this order have a mean cosine of +0.62.", "In a classical Monte Carlo (UppASD) a sample that wasn't shaped for the lower state orders at 183 K, against 391 K in mean field. Since that state isn't the collinear order that was calculated, only the mean-field figure, which is nearly the same for both, is given as a value. In two directions or three the order has next to no stiffness against a slow twist, since its couplings are weak there, or cancel. The Monte Carlo's figure then rests on what little holds the order together, and on the shape of the sample that was simulated, so it isn't given as a value. Whether and where the real crystal orders would also depend on quantum fluctuations and on the anisotropy, which is left out.", "The response is on a k-mesh of 72 points, with a smearing of 0.05 eV.", "With the same couplings, quantum spins that all had one S would have mean-field and Curie–Weiss temperatures (S + 1)/S times as large as these classical ones. But the model's moments differ in size, and if the real spins do too, no such factor holds.", "On Cu, r²SCAN's magnons are probably too high, as Sr₂CuO₂Cl₂'s are by nearly half.", "The remaining notes are on the crystal's structure and ground state.", "The crystal's relaxation began in space group P-3m1 with 15 atoms in the primitive cell, and didn't keep that symmetry.", "The crystal lies 14 meV per atom above another structure of this formula, one from the Materials Project in space group P2_1/m.", "The crystal has moments on Ru, which has no U, and in our tests on such compounds the gap in r²SCAN+U was typically a third of HSE06's.", "The ground state leaves out spin–orbit coupling, which is strong on Ru, and can change or remove the moments, and with them the order and any gap."]}, "run_times": {"this_property": ["r²SCAN single point (30 atoms, 50 k-points, spin-polarised, light settings): 24 s on 16 vCPUs (AMD EPYC).", "r²SCAN single point with exchange couplings (30 atoms, 72 k-points, spin-polarised): 11 min on 16 vCPUs (Intel Xeon).", "UppASD, classical Heisenberg Monte Carlo temperature scan with the model's ground state (6 spins and 524 couplings per cell, supercells of some thousands of spins): 2.5 min on 2 vCPUs (AMD EPYC).", "Together these used 3.0 vCPU-hours."]}}